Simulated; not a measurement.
{"formula": "AgZnGaSe3", "space_group": "Cm", "property": "Raman spectrum", "method": {"name": "harmonic modes at Γ, from force constants by displacements in r²SCAN+rVV10, and Born charges and Raman tensors by perturbation theory in r²SCAN, with Placzek's formula for a powder's areas at 532 nm and 300 K, off resonance", "program": "The DFT code, with our own scripts for the modes, their symmetries and their areas", "known_error": "In our tests on 40 insulators, half of 110 measured Raman lines were met within 1.4%, and nine in ten within 7%."}, "notes": ["Strongest means of largest area. Widths aren't calculated, and a narrow line may stand taller.", "Only a few kinds of bond are examined in naming a mode's motion, so it may also stretch others.", "The remaining notes are on the crystal's structure and ground state.", "r²SCAN+rVV10 puts Cu's and Ag's filled d levels too high, so such a compound's gap is typically 0.6 to 1.1 eV too narrow, and can close."], "caution": "Some of these results are doubtful; see the notes after them.", "structure": {"cell": {"a": 13.524, "b": 3.984, "c": 5.9, "beta": 116.03}, "sites": [["Ag", "2a", 0, 0, 0], ["Zn", "2a", 0.3318, 0, 0.345], ["Ga", "2a", 0.6635, 0, 0.6589], ["Se", "2a", 0.1752, 0, 0.9169], ["Se", "2a", 0.4972, 0, 0.2873], ["Se", "2a", 0.8212, 0, 0.5713]], "relaxed_in": "r²SCAN+rVV10", "starting_structure": "a calculated one, made by putting other elements into a structure from the Materials Project or the Crystallography Open Database and relaxing it with the learned potential PET-OMat"}, "values": {"lines_allowed_by_symmetry": 15, "strongest_line_cm-1": null, "strongest_line_percent_of_area": null, "strongest_line_efficiency_1e-9_per_cm_per_sr": null, "total_efficiency_1e-9_per_cm_per_sr": null, "lines": [{"frequency_cm-1": 32, "symmetry": "A″", "area_percent_of_strongest": null, "kinetic_energy_and_motion": "Ag 47%, Se 33%"}, {"frequency_cm-1": 67, "symmetry": "A′", "area_percent_of_strongest": null, "kinetic_energy_and_motion": "Ag 52%, Se 24%"}, {"frequency_cm-1": 69, "symmetry": "A″", "area_percent_of_strongest": null, "kinetic_energy_and_motion": "Se 40%, Ga 32%, Zn 26%"}, {"frequency_cm-1": 78, "symmetry": "A′", "area_percent_of_strongest": null, "kinetic_energy_and_motion": "Ag 40%, Se 25%, Zn 21%"}, {"frequency_cm-1": 139, "symmetry": "A′", "area_percent_of_strongest": null, "kinetic_energy_and_motion": "Se 37%, Zn 28%, Ag 25%"}, {"frequency_cm-1": 144, "symmetry": "A″", "area_percent_of_strongest": null, "kinetic_energy_and_motion": "Se 69%, Ag 29%"}, {"frequency_cm-1": 146, "symmetry": "A′", "area_percent_of_strongest": null, "kinetic_energy_and_motion": "Se 45%, Ag 23%, Zn 21%"}, {"frequency_cm-1": 158, "symmetry": "A′", "area_percent_of_strongest": null, "kinetic_energy_and_motion": "Se 86%"}, {"frequency_cm-1": 193, "symmetry": "A′", "area_percent_of_strongest": null, "kinetic_energy_and_motion": "Se 57%, Zn 29%; stretches Zn–Se"}, {"frequency_cm-1": 203, "symmetry": "A′", "area_percent_of_strongest": null, "kinetic_energy_and_motion": "Se 88%; stretches Zn–Se"}, {"frequency_cm-1": 204, "symmetry": "A″", "area_percent_of_strongest": null, "kinetic_energy_and_motion": "Se 53%, Ga 46%; stretches Ga–Se"}, {"frequency_cm-1": 214, "symmetry": "A″", "area_percent_of_strongest": null, "kinetic_energy_and_motion": "Se 54%, Zn 46%; stretches Zn–Se"}, {"frequency_cm-1": 224, "symmetry": "A′", "area_percent_of_strongest": null, "kinetic_energy_and_motion": "Zn 48%, Se 44%; stretches Zn–Se"}, {"frequency_cm-1": 248, "symmetry": "A′", "area_percent_of_strongest": null, "kinetic_energy_and_motion": "Se 50%, Ga 49%; stretches Ga–Se"}, {"frequency_cm-1": 271, "symmetry": "A′", "area_percent_of_strongest": null, "kinetic_energy_and_motion": "Ga 53%, Se 46%; stretches Ga–Se"}], "optical_modes_by_where_symmetry_allows_them": {"Raman and infrared": "10A′ + 5A″"}, "mean_electronic_permittivity": 7.48}, "ground_state": {"method": "r²SCAN+rVV10", "program": "dft", "energy_above_hull_meV_per_atom": 21, "magnetic_order": "none"}, "notes_on_the_results": {"notes": ["In r²SCAN+rVV10 the least direct gap is only 0.59 eV, under our limit of 0.7 eV, below which a response of third order depends strongly on the gap, and may not be converged. So the lines' areas are unsettled, and nothing that rests on them counts as a value.", "Its lines under 50 cm⁻¹ aren't counted among the strongest, in the shares or in the efficiencies. They lie close to the laser's own line, and their areas go nearly as the inverse square of an unsure frequency. As calculated, and in percent of the strongest line above 50 cm⁻¹, the area is 92 at 32 cm⁻¹.", "By the unsettled areas, the line of largest area above 50 cm⁻¹, at 203 cm⁻¹ and of symmetry A′, has an efficiency of 1394 × 10⁻⁹ per cm and steradian, and 18% of the area of all the transverse lines above 50 cm⁻¹. Together, they have 7569 × 10⁻⁹ per cm and steradian.", "The line at 158 cm⁻¹ is 96% as strong as the strongest, so a small error could make them change places.", "A spectrum might not resolve the strongest and the line at 204.2 cm⁻¹. As one line, they would have an efficiency of 1703 × 10⁻⁹ per cm and steradian, but only vibrations that symmetry makes equal count as one line here.", "In the vibration at 203 cm⁻¹, with the largest move of an atom taken as 0.1 Å, the first-order changes of length include +0.03 to +0.06 Å for Ga–Se (2.35 to 2.47 Å long, and changing most at 2.47), −0.14 to 0.00 Å for Zn–Se (2.41 to 2.48 Å long, and changing most at 2.48) and −0.03 to 0.00 Å for Ag–Se (2.62 to 2.63 Å long).", "For the three strongest lines above 50 cm⁻¹ by the unsettled areas, the sites with at least 15% of the kinetic energy are: Se1 (60%) in the A′ line at 203 cm⁻¹; Se3 (62%) and Se1 (18%) in the A′ line at 158 cm⁻¹; Se2 (34%), Zn (28%) and Ag (25%) in the A′ line at 139 cm⁻¹. An element's sites are numbered in the structure's order.", "With a least direct gap of only 0.59 eV in r²SCAN+rVV10, the Raman strengths are rough, and in our test a gap of 1.2 eV gave ZnO the wrong strongest line. They grow fast as a gap narrows, so any error in the gap shows in them, and a laser of 2.33 eV that is near the real gap, or above it, gives other strengths, by resonance.", "Polar modes are given at their transverse frequencies, with only the Raman area that is scattered within about 15 cm⁻¹ of those. Their longitudinal and oblique waves scatter at other frequencies, up to 289 cm⁻¹, and are left out of the lines, the total and the shares.", "A separate calculation of its harmonic spectrum, by frozen waves, found no imaginary mode at its own wavevectors."]}, "run_times": {"this_property": ["r²SCAN+rVV10 finite-difference Γ-point phonons with their ground state (6 atoms, 315 k-points): 1.9 min on 16 vCPUs (AMD EPYC).", "r²SCAN DFPT permittivity and Born charges with their ground state (6 atoms, 315 k-points, further k-points of its own for the field's response): 45 s on 16 vCPUs (AMD EPYC).", "r²SCAN DFPT Raman tensors and χ⁽²⁾ with their ground state (6 atoms, 144 k-points, 700-point k-mesh for the density and further k-points of its own for the field's response): 14 min on 16 vCPUs (AMD EPYC).", "Together these used 4.5 vCPU-hours."]}}